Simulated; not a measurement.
{"formula": "Ca2Zn4AlGe3", "space_group": "P-4m2", "property": "orbital make-up of the electronic states", "method": {"name": "r²SCAN, with Löwdin's projections of the states", "program": "our DFT code", "known_error": "In our tests on 61 crystals, our DFT code and VASP agreed within 0.05 eV on a centre and 1 point on a share nine times in ten, but another choice of orbitals often changes a share by 10 to 60% of itself, and typically moves a centre by 0.1 eV, or by 0.3 for an early metal's d and 0.7 for a metal's p."}, "notes": ["Our DFT code projects the states on free atoms' orbitals, made orthogonal by Löwdin's method, and our own script averages over energy, so counts and shares are approximate.", "A shell's centre is the mean energy of the middle 80% of its filled states, over all its element's atoms, and its marks are the means around their 10% and 90% points. Its count includes its share of the bonds, so a formally empty shell has one too.", "In our tests against measurement (in arXiv:1505.05245 and arXiv:2007.11150), r²SCAN put the d states of Zn and Cd 1.6 to 3.2 eV too high.", "Energies are from the Fermi level, and states are counted down to −17 eV. A shell may have gaps between its marks, so its centre is a mean and needn't be a level. Weight in a distant band can pull a mark far out, and the centre too.", "Densities of states are of both spins, and are converged to about 5%, except beside narrow peaks and in dips. Those at the Fermi level are averaged over about 0.1 eV, so beside a steep edge they take in its tail.", "The rest of the states lies in shells that aren't named, such as most elements' outer s, or in no orbital, as between the atoms. Most metals' empty p shells aren't projected on, so their neighbours' counts and shares take in part of that weight.", "The empty d shell of Ca is projected on for the shares, and not for the counts.", "The d shell of Ca is wide enough to take in part of the neighbours' states, so its weight at the Fermi level can be too high."], "structure": {"cell": {"a": 4.174, "c": 10.84}, "sites": [["Ca", "2g", 0, 0.5, 0.2437], ["Zn", "1a", 0, 0, 0], ["Zn", "1b", 0.5, 0.5, 0], ["Zn", "2g", 0, 0.5, 0.6398], ["Al", "1c", 0.5, 0.5, 0.5], ["Ge", "1d", 0, 0, 0.5], ["Ge", "2g", 0, 0.5, 0.8633]], "relaxed_in": "r²SCAN", "starting_structure": "a calculated one from the Alexandria database"}, "values": {"filled_shells": {"Zn 3d": {"electrons_per_atom": 10.0, "centre_eV": -8.01, "lower_mark_eV": -8.3, "upper_mark_eV": -7.7}, "Al 3p": {"electrons_per_atom": 2.8, "centre_eV": -3.55, "lower_mark_eV": -9.4, "upper_mark_eV": -0.8}, "Ge 4s": {"electrons_per_atom": 1.7, "centre_eV": -9.04, "lower_mark_eV": -10.9, "upper_mark_eV": -3.9}, "Ge 4p": {"electrons_per_atom": 4.0, "centre_eV": -3.23, "lower_mark_eV": -6.8, "upper_mark_eV": -1.0}}, "states_at_the_fermi_level_per_eV_per_atom": 0.19, "mean_states_per_eV_per_atom_in_ranges_from_the_fermi_level": {"−1.5 to 0 eV": 0.26, "−0.3 to 0 eV": 0.17, "0 to 0.3 eV": 0.2, "0 to 1.5 eV": 0.28}, "shares_at_the_fermi_level_percent": {"Ge 4p": 40, "Ca 3d": 18, "Al 3p": 14, "Ge 4s": 5, "Zn 3d": 2, "the rest": 21}, "states_at_the_fermi_level_per_eV_per_atom_of_its_element": {"Ca 3d": 0.17, "Zn 3d": 0.011, "Al 3p": 0.26, "Ge 4s": 0.029, "Ge 4p": 0.25}}, "ground_state": {"method": "r²SCAN", "program": "our DFT code", "energy_above_hull_meV_per_atom": 33, "magnetic_order": "none"}, "notes_on_the_results": {"notes": ["Within 1.5 eV of the Fermi level the density of states, per eV and atom and averaged over about 0.1 eV, is highest (0.54) at +1.05 eV. Within 1.5 eV of the Fermi level it is lowest (0.069) at +0.60 eV."]}, "run_times": {"this_property": ["Our DFT code, r²SCAN single point with density of states, 2 runs (10 atoms, 324 k-points, 1,536-point k-mesh for the density of states): 18 to 31 s each on 16 vCPUs (AMD EPYC).", "Of these, the runs added for the analysis of the shells (methods run: r²SCAN) used 8.3 vCPU-minutes.", "Of these, the runs added for the analysis of the Fermi level (methods run: r²SCAN) used 4.8 vCPU-minutes.", "A calculation may also rest on runs that weren't added for it."]}}